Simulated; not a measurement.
{"formula": "Ca2CuO2F2", "space_group": "I4/mmm", "property": "effective masses", "method": {"name": "r²SCAN without spin–orbit coupling or phonons, as the bare bands' conductivity masses, averaged over each edge's carriers at 300 K", "program": "The DFT code and BoltzTraP2 26.3.1", "known_error": "We have no test on magnets, whose masses depend strongly on the functional."}, "notes": ["A carrier's mass is the harmonic mean over directions.", "The distance to the next band is the least at one k-point, among the states within 0.1 eV of the edge.", "The moments are held in their order, which a real crystal may have lost at 300 K. Another order, even of nearly the same energy, can halve or double a heavy mass.", "Values are capped at 50 mₑ. A heavier mass is only rough, and the interpolation's noise can make it far too light.", "The remaining notes are on the crystal's structure and ground state.", "r²SCAN can choose the wrong magnetic order, or give one to a crystal that really has none."], "caution": "Some of these results are doubtful; see the notes after them.", "values": {"electron_mass_mₑ": 0.86, "electron_masses_by_direction_mₑ": {"in the ab plane": 0.57, "along c": "over 50"}, "electron_density_of_states_mass_mₑ": 2.6, "effective_density_of_conduction_states_at_300_K_per_cm3": 1e+20, "distance_to_the_next_conduction_band_of_its_spin_eV": 4.69, "hole_mass_mₑ": 0.46, "hole_masses_by_direction_mₑ": {"in the ab plane": 0.31, "along c": "over 50"}, "hole_density_of_states_mass_mₑ": 2.7, "effective_density_of_valence_states_at_300_K_per_cm3": 1.1e+20, "distance_to_the_next_valence_band_of_its_spin_eV": 1.19}, "structure": {"cell": {"a": 3.839, "c": 11.778}, "sites": [["Ca", "4e", 0, 0, 0.365], ["Cu", "2a", 0, 0, 0], ["O", "4c", 0, 0.5, 0], ["F", "4d", 0, 0.5, 0.25]], "relaxed_in": "r²SCAN", "starting_structure": "a calculated one, made by putting other elements into a structure from the Materials Project or the Crystallography Open Database and relaxing it with the learned potential PET-OMat"}, "ground_state": {"method": "r²SCAN", "program": "dft", "energy_above_hull_meV_per_atom": 13, "magnetic_order": "antiferromagnetic"}, "notes_on_the_results": {"notes": ["Electrons: 0.57 mₑ in the ab plane and 14000 along c, with a harmonic mean of 0.86. Their density-of-states mass, with all bands and valleys, is 2.58 mₑ. At the edge's own wavevector, the next band of its spin lies 4.96 eV higher. Among the states within 0.1 eV of the edge, that vertical distance falls to about 4.69 eV.", "Holes: 0.31 mₑ in the ab plane and 15000 along c, with a harmonic mean of 0.46. Their density-of-states mass, with all bands and valleys, is 2.70 mₑ. At the edge's own wavevector, the next band of its spin lies 1.41 eV lower. Among the states within 0.1 eV of the edge, that vertical distance falls to about 1.19 eV.", "The gap of these bands, 0.29 eV, is well under HSE06's, 2.52, but HSE06 can overstate the gaps of such compounds, so either may be the nearer.", "The magnetic cell is twice as large as the crystal's primitive cell. That folds the bands, so the next band can be the same one, brought from another wavevector.", "The remaining notes are on the crystal's structure and ground state.", "Without a U, the gap in r²SCAN of a compound with moments on an open d shell can be several times too narrow."]}, "run_times": {"this_property": ["r²SCAN single point with band energies, 7 runs (14 atoms, 256 k-points, spin-polarised): from 10 s (bands at 2 k-points) to 65 s (bands at 320 k-points) on 16 vCPUs (AMD EPYC), summing to 3.9 min.", "BoltzTraP2, band interpolation and Boltzmann transport (14 atoms, 4 bands, 769 irreducible k-points): 26 s on 4 vCPUs (AMD EPYC).", "Together these used 64 vCPU-minutes."]}}